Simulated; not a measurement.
{"formula": "Ca2Ni4AlP3", "space_group": "P-4m2", "property": "Bader charges", "method": {"name": "r²SCAN, with Bader's analysis of the density", "program": "our DFT code", "known_error": "In our tests on over 100 crystals, our DFT code's and VASP's mean charges of an element differed by 0.01 e in the median, and by about 0.3 e at most, in perchlorates, where our DFT code's match a calculation with all the electrons."}, "notes": ["Sites are numbered by element in the order of the structure's list, and are given only where an element's atoms differ by 0.05 e or more.", "A Bader charge is not an oxidation state: in a salt it's usually smaller, and in an alloy it also counts how the atoms share the space.", "Our own script averages the atoms' charges, and gives any maximum of the density on a bond between two like atoms of a non-metal or metalloid to those atoms.", "Electrons between the atoms, as in an electride, count as an atom's unless the density has a maximum there."], "structure": {"cell": {"a": 3.869, "c": 9.671}, "sites": [["Ca", "2g", 0, 0.5, 0.242], ["Ni", "1a", 0, 0, 0], ["Ni", "1b", 0.5, 0.5, 0], ["Ni", "2g", 0, 0.5, 0.6372], ["Al", "1c", 0.5, 0.5, 0.5], ["P", "1d", 0, 0, 0.5], ["P", "2g", 0, 0.5, 0.8714]], "relaxed_in": "r²SCAN", "starting_structure": "a calculated one from the Alexandria database"}, "values": {"mean_charges_e": {"Ca": 1.37, "Ni": -0.44, "Al": 1.76, "P": -0.91}, "charges_of_unlike_sites_e": {"Ni1": 0.04, "Ni2": 0.04, "Ni3": -0.93, "P1": -1.03, "P2": -0.85}, "mean_basin_volumes_Å3": {"Ca": 12.1, "Ni": 14.4, "Al": 7.3, "P": 18.6}}, "ground_state": {"method": "r²SCAN", "program": "our DFT code", "energy_above_hull_meV_per_atom": 72, "magnetic_order": "none"}, "run_times": {"this_property": ["Our DFT code, r²SCAN single point with Bader charges (10 atoms, 588 k-points): 41 s on 4 vCPUs (AMD EPYC)."]}}